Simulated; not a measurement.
{"formula": "La7Co2Ag2", "space_group": "Imm2", "property": "relaxed structure and formation energy", "method": {"name": "r²SCAN", "program": "dft", "known_error": "On alloys and other crystals with few anions or none in our tests, it missed measured formation enthalpies by 0.05 eV per atom and volumes by 1.5% on average. Its competing phases and elements may have used any of our builds. Put on one zero, their energies agreed within 0.13 meV per atom in nine of ten, but about one magnetic run in fifty ended in another state."}, "notes": ["A learned potential took the relaxation's first steps, and DFT finished it. No distortion of lower symmetry was looked for, except any that an order of spins or orbitals brings, so the crystal may be unstable against one.", "The hull is built from a list of measured and predicted phases of these elements, in the same method. Most of those were relaxed by a learned potential and then loosely by DFT, which in a few left the potential's cell as it was.", "In our tests the cohesive energies of 22 transition metals missed by 0.4 eV per atom on average, and a compound carries its elements' errors in proportion.", "The states at the Fermi level are averaged over about 0.1 eV.", "A label such as La1 counts that element's sites, in the structure's order.", "The formation energy is relative to double hcp La, ferromagnetic fcc Co (lower in r²SCAN than its usual form) and fcc Ag.", "Our list of phases has no other structure of this formula, so none was compared.", "r²SCAN puts the magnetic metals Cr, Fe and Co too low in energy beside many of their compounds, so one that has been made can seem unstable, most of all where that element is among its competing phases. In our tests, the formation energies of CoSb, Co₂P, Zr₂Co, HfCo₂, FeGe, FeSi and Cr₃Si lay about 0.1 to 0.2 eV per atom above measured ones, but those of Pt's alloys with Cr or Fe (CrPt₃, FePt, FePt₃ and Fe₃Pt) lay about as far below."], "structure": {"cell": {"a": 3.848, "b": 15.992, "c": 10.276}, "sites": [["La", "2a", 0, 0, 0], ["La", "4d", 0, 0.1292, 0.4153], ["La", "4d", 0, 0.3166, 0.604], ["La", "4d", 0, 0.3512, 0.2743], ["Co", "4d", 0, 0.2389, 0.9215], ["Ag", "2a", 0, 0, 0.6673], ["Ag", "2b", 0, 0.5, 0.7565]], "relaxed_in": "r²SCAN", "before_relaxation": {"source": "a calculated one from the Alexandria database", "space_group": "Imm2", "cell": {"a": 3.852, "b": 16.121, "c": 10.25}, "sites": [["La", "2a", 0, 0, 0], ["La", "4d", 0, 0.1306, 0.4196], ["La", "4d", 0, 0.3164, 0.6125], ["La", "4d", 0, 0.3506, 0.275], ["Co", "4d", 0, 0.2375, 0.9276], ["Ag", "2a", 0, 0, 0.6693], ["Ag", "2b", 0, 0.5, 0.7602]]}}, "values": {"formation_energy_eV_per_atom": -0.044, "energy_above_hull_meV_per_atom": 89, "cohesive_energy_eV_per_atom": 3.93, "band_gap_eV": 0.0, "states_at_fermi_level_per_eV_per_atom": 0.99, "unenhanced_sommerfeld_coefficient_mJ_per_K2_per_mol_of_atoms": 2.33, "density_g_per_cm3": 6.86, "volume_Å3_per_atom": 28.75, "magnetic_order": "none", "dimensions_of_bonding": 3, "is_polar": true, "nearest_neighbours_Å": {"La–Co": 2.83, "La–Ag": 3.25}, "neighbours": {"La1": "3 Ag (2 at 3.26 and 1 at 3.42 Å), 10 La (4 at 3.67, 4 at 3.84 and 2 at 3.85 Å) and 2 Co at 3.90 Å", "La2": "2 Co at 2.86 Å (85° apart), 3 Ag (2 at 3.26 and 1 at 3.31 Å) and 6 La (1 at 3.57, 3 at 3.83 and 2 at 3.85 Å)", "La3": "3 Co (2 at 2.83 and 1 at 3.49 Å, the nearest two 86° apart), 1 Ag at 3.33 Å and 10 La at 3.43 to 3.85 Å", "La4": "2 Co at 2.84 Å (85° apart), 2 Ag at 3.25 Å and 8 La at 3.43 to 3.85 Å", "Co": "8 La (6 at 2.83 to 2.86 and 2 at 3.49 to 3.90 Å) and 2 Co at 3.85 Å", "Ag1": "7 La (4 at 3.25, 2 at 3.31 and 1 at 3.42 Å)", "Ag2": "8 La (6 at 3.26 and 2 at 3.33 Å)"}, "shortest_distances_of_other_pairs_Å": {"Ag–Ag": 3.85}, "lowest_mixture_of_other_formulas": [{"formula": "La3CoAg", "space_group": "Pnma", "share_of_atoms": 0.682, "formation_energy_eV_per_atom": -0.143, "structure_is_by_analogy": true}, {"formula": "La4Co", "space_group": "I4_1/amd", "share_of_atoms": 0.227, "formation_energy_eV_per_atom": -0.05, "structure_is_from": "Alexandria"}, {"formula": "LaAg", "space_group": "Pnma", "share_of_atoms": 0.091, "formation_energy_eV_per_atom": -0.268, "structure_is_by_analogy": true}], "energy_above_that_mixture_meV_per_atom": 89}, "notes_on_the_results": {"notes": ["No lower state came from starting with parallel or opposed spins. The first, coarse run had moments, which died in the relaxation."]}, "run_times": {"relaxation_and_ground_state": ["The learned potential PET-OMat, first guess at the structure, which DFT may not use (11 atoms): 6 s on 4 vCPUs (Intel Xeon).", "r²SCAN single point, 12 runs (11 atoms): from 34 s (135 k-points, light settings) to 1.9 min (135 k-points, spin-polarised, light settings) on 4 vCPUs (AMD EPYC), summing to 19 min.", "r²SCAN single point, 2 runs (11 atoms): 26 s (320 k-points) and 35 s (135 k-points, spin-polarised, light settings) on 16 vCPUs (AMD EPYC).", "r²SCAN relaxation, 2 runs (11 atoms, 144 k-points, spin-polarised, 7 steps): 83 s to 1.9 min each on 16 vCPUs (AMD EPYC).", "r²SCAN single point with band energies (11 atoms, 144 k-points, bands at 160 k-points): 40 s on 16 vCPUs (AMD EPYC).", "Together these used 2.6 vCPU-hours."]}}